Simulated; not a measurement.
{"subject": "Segregation of Zn in place of Co to the coincidence interface of Si-terminated CoSi2(111) with β-Si3N4(0001)", "series": ["Guests in place of Co at the coincidence interface of Si-terminated CoSi2(111) with β-Si3N4(0001), in which the guest changes", "Zn in place of Co at the interfaces of CoSi2 (fluorite), in which the other material or the faces that meet changes"], "method": "Plane-wave PAW r²SCAN, at a cutoff of 510 eV, with no spin–orbit coupling, zero-point energy or entropy. The periodic cell has 116 sites and one guest for every 0.49 nm² of the interface, 7.5 Å from its images. Its size is fixed, and its second interface, whose atoms are held, is 15.3 Å away across the CoSi2. The learned potential PET-MAD proposed forms at the interface from 24 starts. r²SCAN relaxed 2 of those forms, mostly the likeliest to be lowest. The perfect crystal, in a cell of 96 sites, was searched likewise. Throughout, the perfect crystal included, the guest replaces one Co atom. It may prefer another sort of site, which isn't compared here. A guest beside a vacancy wasn't tried, and a large one may lie lower there. Nor was it tried on the sites of the Si3N4 or inside that, where it may lie lower. Relaxations ran to 0.015 eV/Å, looser than the program's default, on 6 k-points with a Gaussian smearing of 0.25 eV. Each energy is a single point on 42 k-points, at a smearing of 0.15 eV, with a search for lower electronic states, extrapolated to no smearing. In those the program solves a few k-points and interpolates to the rest, which isn't its default, and the search's trials take a coarser mesh. The other cells' meshes are about as dense. The other methods are such single points on r²SCAN's lowest structures, scaled to their own volume of CoSi2: PBEsol (480 eV, lengths × 0.9993) and RPBE (480 eV, lengths × 1.0144). Neighbours are an element's atoms up to 1.25 times as far as its nearest. A segregation energy is a form's energy less that of the guest's lowest form in the perfect crystal, so a negative one means that the interface binds it. Whether the guest would dissolve or precipitate isn't tested.", "known_errors": "In our tests on 6 cases at interfaces, twice the area moved the lowest segregation energy by 0.04 eV on average (8% of the mean size, and at most 0.11 eV), and the change in the work of separation by 0.07 eV on average (8% of the mean size, and at most 0.18 eV). Harder searches on other potentials found a form over 0.05 eV lower, in the bulk or at the interface, in none of 20 random cases, and on the faces in 4 of 20. None of those tests had a compound wire or SiO2. ", "lab_check": "Too few measurements could be compared to pass or fail our segregation energies at interfaces. Against the only one, a loosely measured enthalpy at Al's interface with Al₂O₃, r²SCAN bound the guest too weakly, by 57% of the measured size.", "clean_interface": {"method": "r²SCAN", "surface_cells_of_wire_and_partner": [4, 1], "angle_between_their_shortest_lattice_vectors_deg": 0.0, "wire_strain_percent": 0, "partner_principal_strains_percent": [-1.2, -1.2], "wire_thickness_A": 15.3, "partner_thickness_A": 11.9, "wire_atoms_in_a_full_layer": 12, "wire_atoms_added_at_the_interface": 0, "wires_outer_layers": [{"atoms": 12, "spacing_from_the_partners_first_layer_A": 2.38}], "pairs_across_the_interface": {"Co-N": {"shortest_A": 2.93}, "Co-Si": {"shortest_A": 2.3, "within_2.84_A": {"pairs_per_nm2": 6.1, "mean_A": 2.3}}, "Si-N": {"shortest_A": 1.77, "within_2.18_A": {"pairs_per_nm2": 8.2, "mean_A": 1.8}}, "Si-Si": {"shortest_A": 2.6, "within_2.66_A": {"pairs_per_nm2": 6.1, "mean_A": 2.6}}}, "a_layer_of_the_wire": "It has 3 planes, over which its values are means. The outermost plane is 1.64 Å from the partner's first layer.", "work_of_parting_one_layer_within_the_wire_J_m2": 3.13, "found_by": "learned potentials' searches over translations and the number of the wire's formula units, with the lowest forms relaxed in r²SCAN. The orientation and termination were chosen, and the interface was kept sharp."}, "doubts": ["Some of these results are doubtful; see the notes after them."], "in_the_perfect_crystal": [{"form": "in place of Co", "r²SCAN": {"site_without_the_guest": {"neighbours": "8 Si at a mean 2.30 Å", "Voronoi_volume_A3": 10.6}, "guest_to_neighbours_A": {"Si": [2.43, 2.43, 2.43, 2.43, 2.43, 2.43, 2.44, 2.44]}, "guest_Voronoi_volume_A3": 12.5, "largest_move_of_the_host_A": 0.14, "guest_Bader_charge_e": -0.5}}], "at_the_interface": [{"form": "in place of Co, 1.7 Å from the plane (the roomiest site)", "such_places_per_nm2": 2.04, "r²SCAN": {"site_without_the_guest": {"neighbours": "7 Si at a mean 2.32 Å", "Voronoi_volume_A3": 12.5}, "guest_to_neighbours_A": {"Si": [2.42, 2.43, 2.43, 2.45, 2.45, 2.45, 2.5]}, "guest_Voronoi_volume_A3": 14.6, "largest_move_of_the_host_A": 0.17, "guest_Bader_charge_e": -0.12, "segregation_energy_eV": -0.87}}, {"form": "in place of Co, 1.5 Å from the plane (the tightest site)", "such_places_per_nm2": 6.13, "r²SCAN": {"site_without_the_guest": {"neighbours": "8 Si at a mean 2.31 Å and 2 N at a mean 3.04 Å", "Voronoi_volume_A3": 10.7}, "guest_to_neighbours_A": {"Si": [2.37, 2.41, 2.41, 2.42, 2.45, 2.5, 2.61, 2.67], "N": [2.89, 3.16]}, "guest_Voronoi_volume_A3": 13.3, "largest_move_of_the_host_A": 0.31, "guest_Bader_charge_e": -0.3, "segregation_energy_eV": 0.21}}], "lowest_form": {"segregation_energy_eV": {"r²SCAN": -0.87, "PBEsol": -0.83, "RPBE": -0.83}, "agreement": "The methods agree on the sign. In r²SCAN, PBEsol and RPBE the interface binds the guest. They span 0.04 eV, or 5% of the largest."}, "structure": {"about": "The lowest form at the interface, relaxed in r²SCAN, in Å, from the guest outwards. The interface is normal to z.", "cell": [[7.517, 0.0, 0.0], [-3.759, 6.51, 0.0], [3.759, -2.17, 27.273]], "atoms": "Zn 0.00 0.00 0.00; Si -1.83 1.31 -0.90; Si -0.22 -2.24 -0.90; Si 2.05 0.93 -0.90; Si -0.26 2.32 0.74; Si -1.88 -1.39 0.75; Si 2.14 -0.93 0.74; Si 0.00 0.00 -2.50; N -0.93 2.19 2.37; N -1.43 -1.91 2.37; N 2.37 -0.29 2.37; Co -3.44 -0.02 -0.03; Co 1.71 2.99 -0.03; Co 1.73 -2.97 -0.03; N 0.00 0.00 3.77; Co 1.92 1.02 -3.14; Co -1.85 1.15 -3.14; Co -0.08 -2.18 -3.15; Si -1.38 -0.99 3.80; Si -0.16 1.69 3.80; Si 1.55 -0.70 3.80; Si -3.57 0.37 2.24; Si 2.11 2.91 2.24; Si 1.47 -3.28 2.24; Si -3.76 2.17 0.39; Si -3.68 -0.03 -2.39; Si 3.76 -2.17 -0.86; Si 0.04 2.17 -3.95; Si -1.90 -1.05 -3.95; Si 1.86 -1.13 -3.95; Si -1.90 3.34 -2.39; N -2.77 0.01 3.75; N 1.40 2.39 3.75; N 1.38 -2.41 3.75; N -3.76 2.17 2.25; Co 3.76 -2.17 -3.16; N -0.98 2.19 5.24; N -1.40 -1.95 5.24; N 2.39 -0.24 5.24; Si -3.76 2.17 -3.92; Si -1.88 1.09 -5.46; Si 1.89 1.08 -5.46; Si 0.00 -2.17 -5.46; Si 1.38 -3.32 5.22; Si 3.95 0.47 5.22; Co 0.00 2.16 -6.23; Co -1.88 -1.08 -6.23; Co 1.87 -1.09 -6.23; N 0.00 0.00 6.70; N -3.76 2.17 5.20; Si -1.37 -1.03 6.70; Si -0.20 1.70 6.70; Si 1.58 -0.68 6.70; Si -5.70 3.19 -2.39; Si 3.76 -2.17 -5.47; Si 0.00 0.00 -7.01; N -2.76 -0.02 6.68; N 1.37 2.40 6.68; N 1.40 -2.39 6.68; Co -3.76 2.17 -6.22; Si -3.76 0.00 -7.00; Si -1.88 3.25 -7.00; N -1.39 -1.95 8.16; N -0.99 2.18 8.16; N 2.39 -0.23 8.16; Si 5.95 -3.66 5.22; Si -1.86 -1.11 -8.52; Si -0.02 2.17 -8.52; Si 1.89 -1.06 -8.52; Si 1.38 -3.32 8.14; Si 3.96 0.47 8.14; N -3.75 2.17 8.13; Co 0.00 0.00 -9.31; Si -5.64 3.25 -7.00; Si -3.76 2.17 -8.52; N 0.00 0.00 9.63; Si -1.37 -1.01 9.62; Si -0.18 1.70 9.62; Si 1.57 -0.69 9.62; N -2.77 -0.02 9.60; N 1.38 2.41 9.60; N 1.41 -2.40 9.60; Co -3.71 0.01 -9.31; Co -1.91 3.29 -9.30; Si -1.84 1.12 -10.07; Si -0.05 -2.16 -10.07; Si 1.89 1.03 -10.07; Si 5.95 -3.66 8.14; Si 3.76 -2.17 -9.98; N -0.97 2.16 11.09; N -1.38 -1.92 11.09; N 2.37 -0.24 11.09; Co -5.65 3.21 -9.30; Si 1.39 -3.36 11.04; Si 0.01 0.00 -11.66; Si 3.92 0.48 11.04; N -3.75 2.17 11.04; Si -3.58 0.00 -11.56; Si -1.96 3.40 -11.56; N 0.01 0.00 12.60; Co -1.72 1.31 -12.41; Co -0.26 -2.15 -12.41; Co 2.00 0.84 -12.41; Si -1.48 -1.05 12.60; Si -0.16 1.81 12.60; Si 1.65 -0.77 12.60; N 1.42 -2.46 12.48; Co 3.76 -2.17 -12.24; Si 5.98 -3.63 11.04; Si -5.71 3.10 -11.56; N 4.68 0.00 12.48; Si -1.97 -0.91 -13.17; Si 0.20 2.17 -13.17; Si 1.79 -1.26 -13.17; Si -3.75 2.17 -12.81; N 5.19 -4.06 12.48"}, "notes_on_the_results": {"doubts": ["This cell is only 7.5 Å wide, so its energies depend on the coverage. "]}, "run_times": ["relaxations with the learned potential PET-MAD, which propose the guest's sites, 2 runs (96 to 116 atoms): 77 to 171 s each on 16 vCPUs (AMD EPYC, Intel Xeon).", "r²SCAN relaxation, 6 runs (96 to 116 atoms): 70 to 174 s each on 8 vCPUs (AMD EPYC, Intel Xeon).", "r²SCAN single point, with a search for lower electronic states, in the DFT code, 5 runs (96 to 116 atoms): 453 to 968 s each on 8 vCPUs (AMD EPYC).", "PBEsol stresses of the perfect crystal, for its lattice, in the DFT code (3 atoms): 6 s on 16 vCPUs (AMD EPYC).", "PBEsol single point, with a search for lower electronic states, in the DFT code, 4 runs (96 to 116 atoms): 215 to 503 s each on 8 vCPUs (AMD EPYC).", "RPBE stresses of the perfect crystal, for its lattice, in the DFT code (3 atoms): 6 s on 16 vCPUs (AMD EPYC).", "RPBE single point, with a search for lower electronic states, in the DFT code, 4 runs (96 to 116 atoms): 219 to 469 s each on 8 vCPUs (AMD EPYC, Intel Xeon)."]}